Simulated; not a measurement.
{"formula": "ZnRhF6", "space_group": "R-3", "property": "magnetic ground state among collinear orders", "method": {"name": "r²SCAN", "program": "dft", "known_error": "On insulators without a U in our tests, it told rightly whether a magnet has a net moment or is an antiferromagnet in 124 of 135, missed measured ordered moments by 0.4 μB on average, and gave an order to 9 of 22 that really have none."}, "notes": ["The moments are spins alone, and a site's is that within a sphere whose radius is about 0.4 of its atom's shortest bond. That holds only a third to three quarters of a 4d or 5d ion's spin."], "caution": "Some of these results are doubtful; see the notes after them.", "values": {"magnetic_order": "ferromagnetic", "kind_of_order_is_decided_in_this_method": false, "net_moment_μB_per_formula_unit": 1.0, "magnetisation_T": 0.12, "site_moments_μB": {"Rh": 0.58, "F": 0.04}, "list_of_orders": [{"order": "spins opposed in 2/3 of the Rh–Rh pairs at 4.98 Å and 1/3 at 5.39 Å", "energy_meV_per_magnetic_atom": -0.2}, {"order": "parallel spins", "energy_meV_per_magnetic_atom": 0}, {"order": "spins opposed in 2/3 of the Rh–Rh pairs at 4.98 Å and 2/3 at 5.39 Å", "energy_meV_per_magnetic_atom": 0.2}, {"order": "spins opposed in none of the Rh–Rh pairs at 4.98 Å and all at 5.39 Å", "energy_meV_per_magnetic_atom": 0.3}]}, "structure": {"cell": {"a": 4.979, "c": 13.661}, "sites": [["Zn", "3a", 0, 0, 0], ["Rh", "3b", 0, 0, 0.5], ["F", "18f", 0.0118, 0.3629, 0.2486]], "relaxed_in": "r²SCAN", "starting_structure": "a calculated one from the Materials Project"}, "ground_state": {"method": "r²SCAN", "program": "dft", "energy_above_hull_meV_per_atom": 0}, "notes_on_the_results": {"notes": ["By their coarse meshes of k-points, the list's energies can be several meV off.", "The lowest orders that were compared lie within 1 meV per magnetic atom of each other, so in this method the crystal would order only below about 10 K, if at all, unless other pairs of spins couple more strongly.", "The magnetic order is undecided, since the lowest states are too close to rank with confidence. One of them has opposed spins and no net moment, and the values are for another.", "No state is clearly lower than this one, of those found from five collinear starts. The list's distances and energies, per Rh, are from rougher runs with fewer k-points, on the structure relaxed from parallel spins. With the full k-points, and relaxed only where that promised a gain, the best other state lies 0.2 meV per Rh lower. That is so slight that parallel spins are shown by convention. The gap depends on the order: in r²SCAN and on the same k-points, another state, with opposed spins and no net moment, has a gap that is 0.06 eV wider. The list leaves out the state without moments, which lies at +224.", "Without a U, the gap in r²SCAN of a compound with moments on an open d shell can be several times too narrow.", "The ground state leaves out spin–orbit coupling, which is strong on Rh, and can change or remove the moments, and with them the order and any gap."]}}